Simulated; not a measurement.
{"series": "Guests put into the same voids of amorphous Ni₆₀Nb₄₀, in which only the guest changes", "guest": "Mg", "host": "amorphous Ni₆₀Nb₄₀", "what": "One extra Mg atom, put in turn into each cell's roomiest void and the roomiest that lies 4.5 Å or more from that, and the lowest way that was found out of the place in which it comes to rest. That can be the site of a host atom, which it has pushed away. These are single hops, often uphill or with neighbours moving too, and not a path across the film.", "method": "Plane-wave PAW DFT in our DFT code, in neutral cells at the host's own lattice, with a Gaussian smearing of 0.1 eV and no vibrational terms. r²SCAN relaxed the atoms to about 0.025 eV/Å, and ran climbing-image elastic bands to 0.06, at the one k-point (¼, ¼, ¼) and without the program's default test that a top has only one unstable direction. Its energies are single points with a search for lower electronic states, on a shifted 2×2×2 mesh, with a smooth cutoff centred on 510 eV, and are extrapolated to no smearing. PBEsol and RPBE have the same structures, scaled to the host's volume in that functional, with no relaxation or search of their own, so a very low barrier can come out negative. They start from r²SCAN's state, or for a foreign guest from V to Ni afresh, with a moment on it.", "search": "The learned potential PET-MAD-S 1.6 let the guest fall, up to six times, to any lower state that it found within 2 Å or behind a barrier under 0.3 eV. It then pulled it in up to 16 directions until it rested in a well 2 Å or more away, and relaxed up to six of those paths. r²SCAN ran up to four of the lowest. From r²SCAN's start, another learned potential then made bands to up to 32 points around the guest, and r²SCAN ran up to three of the lowest. Where r²SCAN met a lower start, both searches proposed again from there, for up to six rounds in all. r²SCAN's lowest band from the last start that moves the guest 1.8 Å or more is given, with any that ends in a well preferred.", "definitions": "The solution energy is the cell's with the guest, less the host's and that of an atom of the guest's element. Where the host relaxed to a lower state once the guest was taken out, that state is the reference (host_settled_by_eV). The barrier is the path's top over its start, and the top over the element is the sum of those two. Any settling of the glass along the path counts in its top and end. An element's reference is its crystal, relaxed in each functional: hexagonal close-packed Mg. A rate is (kT/h) exp(−barrier/kT), with that prefactor assumed, for a guest that is already at the start. It ignores the hop back, and so is no rate of diffusion. Neighbours lie within 0.45 Å of the sum of the two covalent radii. Charges and volumes are Bader's, and are null where the program warned of unstable basins at or beside the guest, and for Be, whose charges proved erratic. Moments are Hirshfeld's, and in a host that is otherwise no magnet a small one on the cell alone may be an artefact. atoms_near lists those within 3.6 Å of the guest, by their x, y and z from it in Å. band is at the one k-point, and gives each image's distance of the guest from its start in Å, and its energy in eV. Of the other bands, an unfinished one was usually stopped as too high, so its top is no saddle, and one to no well ends under 0.05 eV below its top. band's_warnings are the program's own codes. estimated_change_at_a_relaxed_volume_eV comes from the pressures and the bulk modulus, and isn't included in any value.", "lab_check": "This missed its check. In 16 scored cases in glasses of metals alone, the main method's mean barrier was on average 48% from the measured activation energy of diffusion (Hahn et al., 1987; Dörner and Mehrer, 1991; Sharma et al., 1994; Faupel et al., 2003; Rigoni et al., 2024), and too low in all, where our mark was 20%. So these single hops' barriers and rates shouldn't be taken for those of long-range diffusion. Changes between guests in one glass were off by a mean of 0.18 eV, or 65% of their measured size, and 8 of the 8 over 0.3 eV had the right sign. Ag's mean barrier in CuZr was 32% over a doubtful measurement that we had set aside beforehand. No solution energy was checked.", "known_errors": "Sites differ, so in nitrides and carbides a case's mean solution energy has a standard error of about 0.24 eV (34% of its typical size), and its mean barrier one of 0.23 eV (18%). In other hosts those are 0.16 eV (26%) and 0.18 eV (16%). A missed path leaves a barrier too high, and a missed site leaves a solution energy too high and usually its barrier too low. A settling of the glass that no run exposed counts as binding, and leaves a solution energy too low. The later rounds of the search lowered the first round's top by over 0.1 eV in 161 of 791 voids. In 5% of hops the motion across the top is chiefly the host's, so the barrier of the guest's own step may differ. In 15 cases, a search twice as hard from another seed moved 90 solution energies by a mean of 0.24 eV (31% of their mean size): 22 down and 14 up by over 0.1 eV, and at worst by 2.0. It moved 88 barriers by a mean of 0.29 eV (22% of their mean size): 22 down and 24 up by over 0.1 eV, and at worst by 2.5. It moved those 15 cases' mean barriers by a mean of 0.16 eV (12% of their mean size). Going from the one k-point to the mesh moved 1309 barriers of voids and vacancies by a mean of 0.05 eV (5% of their mean size), and a 3×3×3 mesh then moved 16 voids' barriers by a mean of 0.02 eV (1% of their mean size). VASP's r²SCAN, on the same structures, differed from 23 barriers by a mean of 0.005 eV (0.5% of their mean size). The test of a top's order left 13 voids' barriers unchanged, 12 of them in metallic glasses. Three more, in trial cells of nitrides, gave no comparison, as the repeat found a lower start. No larger cell was tried.", "the_host": {"cells": "3 periodic cells with no surface, chosen from four or five for a low energy and no strong Bragg peak, though so small a cell can be partly ordered or demixed. Learned potentials quenched them from the melt (NEP89, under 1 GPa, at about 1, 2 and 6 K/ps). The learned PET-MAD-S 1.6 annealed each briefly and kept whichever of 580 or more local disturbances, swaps of unlike atoms among them, lowered it, and r²SCAN relaxed it to about zero stress. Such a glass can still settle further, and a deposited film can be more porous, less pure or crystalline.", "atoms_in_a_cell": {"Nb": 40, "Ni": 60}, "in_r²SCAN_without_spin": {"density_g_cm3": 8.9, "one_cell's_rough_bulk_modulus_GPa": 210, "states_at_the_Fermi_level_per_eV_and_atom": 0.9, "mean_Bader_charges_e": {"Nb": 0.94, "Ni": -0.62}}}, "over_the_voids": {"solution_energy_eV": {"count": 6, "mean": {"r²SCAN": 1.14, "PBEsol": 1.15, "RPBE": 1.0}, "r²SCAN's_range": [0.24, 2.57], "r²SCAN's_standard_error": 0.38, "methods'_agreement_beyond_0.05_eV": {"on_each_member's_sign": {"agree": 5, "disagree": 0, "too_close_to_tell": 1}, "on_each_pair's_order": {"agree": 15, "disagree": 0}}}, "barrier_eV": {"count": 6, "mean": {"r²SCAN": 1.59, "PBEsol": 1.63, "RPBE": 1.52}, "r²SCAN's_range": [0.37, 2.6], "r²SCAN's_standard_error": 0.33, "methods'_agreement_beyond_0.05_eV": {"on_each_member's_sign": {"agree": 6, "disagree": 0}, "on_each_pair's_order": {"agree": 14, "disagree": 0, "too_close_to_tell": 1}}}, "top_over_the_element_eV": {"count": 6, "mean": {"r²SCAN": 2.72, "PBEsol": 2.78, "RPBE": 2.52}, "r²SCAN's_range": [2.13, 2.94], "r²SCAN's_standard_error": 0.12, "methods'_agreement_beyond_0.05_eV": {"on_each_member's_sign": {"agree": 6, "disagree": 0}, "on_each_pair's_order": {"agree": 9, "disagree": 1, "too_close_to_tell": 5}}}}, "voids": [{"cell": 1, "took_the_site_of_a_host_atom": "Ni", "doubts": ["Some of these results are doubtful; see the notes after them."], "solution_energy_eV": {"PBEsol": 1.58, "RPBE": 1.4}, "barrier_eV": {"PBEsol": 1.46, "RPBE": 1.33}, "top_over_the_element_eV": {"PBEsol": 3.03, "RPBE": 2.73}, "end_over_start_eV": {"PBEsol": 0.95, "RPBE": 0.86}, "log10_of_the_hop's_rate_per_s": {"100 °C": {"r²SCAN": -5.9, "PBEsol": -6.8, "RPBE": -5.1, "spread": 1.7}, "400 °C": {"r²SCAN": 2.7, "PBEsol": 2.2, "RPBE": 3.2, "spread": 1.0}}, "in_r²SCAN": {"start's_distance_from_the_void_Å": 1.5, "at_the_start": {"neighbours": {"Nb": {"count": 8, "shortest_Å": 2.73, "mean_Å": 2.92}, "Ni": {"count": 4, "shortest_Å": 2.5, "mean_Å": 2.6}}, "charge_e": 1.53, "volume_Å³": 5.2, "moment_μB": 0.0, "atoms_near": "Ni 0.11 -2.29 -0.99; Ni 2.23 0.57 1.19; Ni 1.31 1.18 -1.98; Ni -1.62 -0.18 2.10; Nb 0.97 2.56 -0.04; Nb -2.51 -1.11 -0.43; Nb 2.58 -1.11 -0.47; Nb -1.13 -0.67 -2.61; Nb 0.40 1.10 2.68; Nb -0.67 -2.42 1.52; Nb -2.07 1.94 0.78; Ni 1.69 -1.58 2.19; Nb -1.31 2.25 -1.98"}, "host_atoms_displaced_over_1_Å_at_the_start": {"Nb": 1, "Ni": 5}, "rise_in_the_cell's_pressure_on_insertion_GPa": 2.87, "estimated_change_at_a_relaxed_volume_eV": {"solution_energy": -0.16, "barrier": -0.05}, "at_the_top": {"neighbours": {"Nb": {"count": 6, "shortest_Å": 2.65, "mean_Å": 2.87}, "Ni": {"count": 6, "shortest_Å": 2.33, "mean_Å": 2.53}}, "charge_e": 1.54, "volume_Å³": 4.8, "moment_μB": 0.0, "atoms_near": "Ni -1.02 0.81 -1.93; Ni -0.06 -1.77 -1.66; Ni 1.42 -1.32 1.62; Ni -1.93 0.07 1.64; Ni 2.34 1.13 0.27; Nb 0.15 1.48 2.20; Ni 1.37 1.15 -2.10; Nb -1.16 -2.27 1.07; Nb 2.43 -0.90 -1.01; Nb 0.44 2.81 -0.67; Nb -2.72 -0.99 -0.97; Nb -2.27 2.05 0.19; Ni -0.35 -0.96 3.12"}, "moving_most_across_the_top": "Ni, 2.8 Å from the guest", "at_the_end": {"neighbours": {"Nb": {"count": 4, "shortest_Å": 2.64, "mean_Å": 2.75}, "Ni": {"count": 6, "shortest_Å": 2.3, "mean_Å": 2.52}}, "charge_e": 1.51, "volume_Å³": 5.0, "moment_μB": 0.0}, "jump_Å": 2.4, "neighbours_left_behind": 7, "other_atoms_that_moved_over_1_Å": ["Ni 2.7", "Ni 2.7", "Ni 2.2", "Nb 1.0"], "band": [[0.0, 0.0], [0.2, 0.35], [0.4], [0.7, 1.07], [0.7, 1.44], [0.8, 1.29], [1.2, 0.85], [1.4, 0.83], [1.5, 0.9], [2.0, 1.08], [2.4, 0.97]], "band's_warnings": ["neb_end_point"], "other_bands'_tops_eV": ["2.19", "2.29", "1.89 (unfinished)", "2.42 (unfinished)", "3.75 (unfinished)"], "moved_with_spin": false, "rise_in_the_cell's_pressure_from_start_to_top_GPa": 0.42}, "notes_on_the_results": {"doubts": ["The motion across the top is chiefly that of other atoms, so the barrier of the hopping atom's own step may differ."]}}, {"cell": 1, "solution_energy_eV": {"r²SCAN": 0.5, "PBEsol": 0.58, "RPBE": 0.58}, "barrier_eV": {"r²SCAN": 1.63, "PBEsol": 1.51, "RPBE": 1.35}, "top_over_the_element_eV": {"r²SCAN": 2.13, "PBEsol": 2.1, "RPBE": 1.93}, "end_over_start_eV": {"PBEsol": 1.38, "RPBE": 1.19}, "log10_of_the_hop's_rate_per_s": {"100 °C": {"r²SCAN": -9.1, "PBEsol": -7.5, "RPBE": -5.4, "spread": 3.7}, "400 °C": {"r²SCAN": 1.0, "PBEsol": 1.8, "RPBE": 3.0, "spread": 2.0}}, "in_r²SCAN": {"start's_distance_from_the_void_Å": 0.5, "at_the_start": {"neighbours": {"Nb": {"count": 6, "shortest_Å": 2.77, "mean_Å": 3.01}, "Ni": {"count": 6, "shortest_Å": 2.29, "mean_Å": 2.4}}, "charge_e": 1.54, "volume_Å³": 4.7, "moment_μB": 0.0, "atoms_near": "Ni -1.40 1.08 1.46; Ni 0.28 -2.22 0.51; Ni 1.62 0.82 -1.52; Ni -0.91 0.51 -2.18; Ni 1.31 1.68 1.14; Ni 0.46 -1.63 -1.95; Nb -2.43 -1.20 -0.59; Nb -0.11 2.76 -0.76; Nb 2.61 -1.25 -0.18; Nb 1.35 -0.72 2.52; Nb -1.77 -1.37 2.33; Nb -2.70 1.92 -0.65"}, "host_atoms_displaced_over_1_Å_at_the_start": {}, "rise_in_the_cell's_pressure_on_insertion_GPa": 2.37, "estimated_change_at_a_relaxed_volume_eV": {"solution_energy": -0.11, "barrier": -0.05}, "at_the_top": {"neighbours": {"Nb": {"count": 5, "shortest_Å": 2.63, "mean_Å": 2.99}, "Ni": {"count": 7, "shortest_Å": 2.27, "mean_Å": 2.7}}, "charge_e": 1.54, "volume_Å³": 5.2, "moment_μB": 0.0}, "moving_most_across_the_top": "the guest", "at_the_end": {"neighbours": {"Nb": {"count": 5, "shortest_Å": 2.52, "mean_Å": 2.95}, "Ni": {"count": 7, "shortest_Å": 2.33, "mean_Å": 2.6}}, "charge_e": 1.54, "volume_Å³": 5.0, "moment_μB": 0.0}, "jump_Å": 2.21, "neighbours_left_behind": 6, "other_atoms_that_moved_over_1_Å": ["Nb 1.2"], "band": [[0.0, 0.0], [0.0, 0.02], [0.2, 0.14], [0.4, 0.37], [0.7, 0.78], [0.9, 1.18], [1.3, 1.46], [1.5, 1.49], [1.8, 1.45], [2.0, 1.4], [2.2, 1.36]], "other_bands'_tops_eV": ["1.49", "1.49", "1.49", "1.97", "1.87 (unfinished)"], "moved_with_spin": false, "rise_in_the_cell's_pressure_from_start_to_top_GPa": 0.5}}, {"cell": 2, "took_the_site_of_a_host_atom": "Nb", "solution_energy_eV": {"r²SCAN": 1.68, "PBEsol": 1.68, "RPBE": 1.47}, "barrier_eV": {"r²SCAN": 1.21, "PBEsol": 1.27, "RPBE": 1.2}, "top_over_the_element_eV": {"PBEsol": 2.95, "RPBE": 2.67}, "end_over_start_eV": {"r²SCAN": 0.66, "PBEsol": 0.58, "RPBE": 0.54}, "log10_of_the_hop's_rate_per_s": {"100 °C": {"r²SCAN": -3.4, "PBEsol": -4.2, "RPBE": -3.4, "spread": 0.8}, "400 °C": {"r²SCAN": 4.1, "PBEsol": 3.6, "RPBE": 4.1, "spread": 0.5}}, "in_r²SCAN": {"start's_distance_from_the_void_Å": 1.5, "at_the_start": {"neighbours": {"Nb": {"count": 6, "shortest_Å": 2.67, "mean_Å": 2.79}, "Ni": {"count": 6, "shortest_Å": 2.47, "mean_Å": 2.66}}, "charge_e": 1.52, "volume_Å³": 5.0, "moment_μB": 0.0}, "host_atoms_displaced_over_1_Å_at_the_start": {"Nb": 1, "Ni": 1}, "rise_in_the_cell's_pressure_on_insertion_GPa": 2.67, "estimated_change_at_a_relaxed_volume_eV": {"solution_energy": -0.14, "barrier": -0.08}, "at_the_top": {"neighbours": {"Nb": {"count": 6, "shortest_Å": 2.63, "mean_Å": 2.96}, "Ni": {"count": 6, "shortest_Å": 2.32, "mean_Å": 2.68}}, "charge_e": 1.51, "volume_Å³": 5.3, "moment_μB": 0.0}, "moving_most_across_the_top": "the guest", "at_the_end": {"neighbours": {"Nb": {"count": 5, "shortest_Å": 2.72, "mean_Å": 2.98}, "Ni": {"count": 6, "shortest_Å": 2.43, "mean_Å": 2.64}}, "charge_e": 1.53, "volume_Å³": 5.5, "moment_μB": 0.0}, "jump_Å": 3.71, "neighbours_left_behind": 9, "other_atoms_that_moved_over_1_Å": ["Nb 1.9", "Ni 1.6", "Nb 1.6", "Nb 1.1"], "band": [[0.0, 0.0], [0.2, 0.29], [0.4, 0.67], [1.0], [1.8, 0.83], [2.6, 0.35], [2.6, 0.21], [2.5, 0.11], [2.7, 0.45], [3.1, 0.72], [3.7, 0.53]], "band's_warnings": ["neb_end_point"], "other_bands'_tops_eV": ["1.05", "1.49 (unfinished)", "1.90 (unfinished)", "1.96 (unfinished)"], "moved_with_spin": false, "rise_in_the_cell's_pressure_from_start_to_top_GPa": 0.66}}, {"cell": 2, "took_the_site_of_a_host_atom": "Nb", "solution_energy_eV": {"r²SCAN": 2.57, "PBEsol": 2.48, "RPBE": 2.16}, "barrier_eV": {"r²SCAN": 0.37, "PBEsol": 0.51, "RPBE": 0.54}, "top_over_the_element_eV": {"r²SCAN": 2.94, "PBEsol": 2.98, "RPBE": 2.7}, "end_over_start_eV": {"r²SCAN": -0.81, "PBEsol": -0.64, "RPBE": -0.53}, "log10_of_the_hop's_rate_per_s": {"100 °C": {"r²SCAN": 7.9, "PBEsol": 6.0, "RPBE": 5.6, "spread": 2.3}, "400 °C": {"r²SCAN": 10.4, "PBEsol": 9.3, "RPBE": 9.1, "spread": 1.3}}, "in_r²SCAN": {"start's_distance_from_the_void_Å": 1.4, "at_the_start": {"neighbours": {"Nb": {"count": 5, "shortest_Å": 2.77, "mean_Å": 2.96}, "Ni": {"count": 5, "shortest_Å": 2.45, "mean_Å": 2.6}}, "charge_e": 1.53, "volume_Å³": 5.6, "moment_μB": 0.0}, "host_atoms_displaced_over_1_Å_at_the_start": {"Nb": 1, "Ni": 1}, "rise_in_the_cell's_pressure_on_insertion_GPa": 3.1, "estimated_change_at_a_relaxed_volume_eV": {"solution_energy": -0.19, "barrier": -0.01}, "at_the_top": {"neighbours": {"Nb": {"count": 4, "shortest_Å": 2.58, "mean_Å": 2.68}, "Ni": {"count": 7, "shortest_Å": 2.37, "mean_Å": 2.71}}, "charge_e": 1.5, "volume_Å³": 5.2, "moment_μB": 0.0, "atoms_near": "Ni 1.25 0.87 -1.81; Ni 0.33 -1.72 1.73; Nb -1.60 0.42 1.99; Ni -1.25 1.08 -2.01; Nb -0.62 -2.13 -1.38; Ni 2.33 -1.07 0.53; Nb 2.32 1.36 0.64; Nb -0.19 2.76 -0.17; Ni -2.65 -0.63 -1.04; Ni -2.13 -1.85 0.99; Ni -2.55 1.59 0.00; Ni 0.12 2.22 2.24; Ni 1.46 -3.13 -0.15; Ni 0.97 -1.06 -3.27"}, "moving_most_across_the_top": "Ni, 2.6 Å from the guest", "at_the_end": {"neighbours": {"Nb": {"count": 5, "shortest_Å": 2.74, "mean_Å": 3.04}, "Ni": {"count": 10, "shortest_Å": 2.45, "mean_Å": 2.73}}, "charge_e": 1.57, "volume_Å³": 5.1, "moment_μB": 0.0}, "jump_Å": 2.6, "neighbours_left_behind": 4, "other_atoms_that_moved_over_1_Å": ["Nb 2.4", "Nb 2.2", "Ni 2.1", "Ni 1.9", "Nb 1.8", "Ni 1.4", "Ni 1.1"], "band": [[0.0, 0.0], [0.4, 0.11], [0.7, 0.21], [0.9, 0.32], [1.2, 0.49], [1.5], [1.7, 0.5], [2.0, 0.26], [2.3, -0.36], [2.4, -0.71], [2.6, -0.76]], "other_bands'_tops_eV": ["0.58", "0.65", "0.73", "0.79", "0.80 (unfinished)"], "moved_with_spin": false, "rise_in_the_cell's_pressure_from_start_to_top_GPa": 0.09}}, {"cell": 3, "took_the_site_of_a_host_atom": "Nb", "solution_energy_eV": {"r²SCAN": 0.24, "PBEsol": 0.19, "RPBE": 0.04}, "barrier_eV": {"r²SCAN": 2.6, "PBEsol": 2.67, "RPBE": 2.52}, "top_over_the_element_eV": {"r²SCAN": 2.84, "PBEsol": 2.85, "RPBE": 2.56}, "end_over_start_eV": {"r²SCAN": 1.84, "PBEsol": 1.84, "RPBE": 1.74}, "log10_of_the_hop's_rate_per_s": {"100 °C": {"r²SCAN": -22.2, "PBEsol": -23.1, "RPBE": -21.2, "spread": 1.9}, "400 °C": {"r²SCAN": -6.3, "PBEsol": -6.8, "RPBE": -5.7, "spread": 1.1}}, "in_r²SCAN": {"start's_distance_from_the_void_Å": 2.1, "at_the_start": {"neighbours": {"Nb": {"count": 4, "shortest_Å": 3.05, "mean_Å": 3.13}, "Ni": {"count": 7, "shortest_Å": 2.5, "mean_Å": 2.74}}, "charge_e": 1.58, "volume_Å³": 5.8, "moment_μB": 0.0, "atoms_near": "Ni -0.95 -1.96 -1.22; Ni 2.34 0.53 0.89; Ni -0.79 1.80 1.75; Ni -1.21 -2.08 1.25; Ni -0.51 2.76 -0.40; Ni 1.89 2.07 -0.92; Ni 1.66 -1.51 2.02; Nb 2.34 -0.06 -1.96; Nb -0.23 1.72 -2.54; Nb -0.45 -0.41 3.04; Ni -2.42 1.54 -1.29; Ni 1.31 -2.33 -1.78; Ni 0.09 -0.62 -3.17; Nb -3.16 -0.83 -0.44; Ni -2.84 -0.38 2.08; Nb 0.61 -3.49 0.38; Nb 1.34 3.11 1.20"}, "host_atoms_displaced_over_1_Å_at_the_start": {"Nb": 1, "Ni": 3}, "rise_in_the_cell's_pressure_on_insertion_GPa": 3.02, "estimated_change_at_a_relaxed_volume_eV": {"solution_energy": -0.19, "barrier": -0.04}, "at_the_top": {"neighbours": {"Nb": {"count": 5, "shortest_Å": 2.83, "mean_Å": 3.06}, "Ni": {"count": 5, "shortest_Å": 2.27, "mean_Å": 2.47}}, "charge_e": 1.54, "volume_Å³": 5.4, "moment_μB": 0.0, "atoms_near": "Ni -2.09 0.26 0.84; Ni 1.24 -0.90 -1.82; Ni -1.30 1.68 -1.25; Ni 1.48 0.85 1.89; Ni 0.51 2.64 0.38; Nb 0.97 -2.66 0.02; Nb 2.97 -0.09 0.13; Nb 1.62 1.78 -1.89; Ni -2.65 -0.40 -1.64; Ni -0.76 -2.50 -1.79; Nb 0.24 -1.02 3.00; Nb -0.87 1.83 2.57; Nb -0.75 -0.74 -3.40"}, "moving_most_across_the_top": "Ni, 5.1 Å from the guest", "at_the_end": {"neighbours": {"Nb": {"count": 5, "shortest_Å": 2.87, "mean_Å": 3.03}, "Ni": {"count": 6, "shortest_Å": 2.37, "mean_Å": 2.66}}, "charge_e": 1.56, "volume_Å³": 5.5, "moment_μB": 0.0}, "jump_Å": 3.01, "neighbours_left_behind": 8, "other_atoms_that_moved_over_1_Å": ["Nb 2.4", "Ni 2.2", "Ni 1.9", "Ni 1.8", "Ni 1.4", "Nb 1.3", "Ni 1.2", "Ni 1.1"], "band": [[0.0, 0.0], [0.3, 0.08], [0.6, 0.59], [0.8, 1.01], [0.9, 0.98], [1.3, 1.75], [1.5, 1.82], [1.7, 2.31], [2.1, 2.55], [2.7, 1.91], [3.0, 1.59]], "other_bands'_tops_eV": ["2.30 (to no well)", "3.12 (unfinished)", "3.83 (unfinished)"], "proposed_paths_that_gave_no_band": 1, "moved_with_spin": false, "rise_in_the_cell's_pressure_from_start_to_top_GPa": 0.34}}, {"cell": 3, "took_the_site_of_a_host_atom": "Ni", "solution_energy_eV": {"r²SCAN": 0.34, "PBEsol": 0.39, "RPBE": 0.36}, "barrier_eV": {"r²SCAN": 2.33, "PBEsol": 2.39, "RPBE": 2.16}, "top_over_the_element_eV": {"r²SCAN": 2.68, "PBEsol": 2.78, "RPBE": 2.52}, "end_over_start_eV": {"r²SCAN": 2.2, "PBEsol": 2.26, "RPBE": 2.05}, "log10_of_the_hop's_rate_per_s": {"100 °C": {"r²SCAN": -18.6, "PBEsol": -19.4, "RPBE": -16.3, "spread": 3.1}, "400 °C": {"r²SCAN": -4.3, "PBEsol": -4.7, "RPBE": -3.0, "spread": 1.7}}, "in_r²SCAN": {"start's_distance_from_the_void_Å": 1.8, "at_the_start": {"neighbours": {"Nb": {"count": 6, "shortest_Å": 2.73, "mean_Å": 2.97}, "Ni": {"count": 7, "shortest_Å": 2.43, "mean_Å": 2.67}}, "charge_e": 1.55, "volume_Å³": 5.2, "moment_μB": 0.0, "atoms_near": "Ni 0.89 -1.81 1.36; Ni -1.48 -0.10 1.98; Ni -0.44 2.45 -0.16; Ni -0.64 1.32 -2.30; Nb 2.57 -0.75 -0.56; Ni 0.43 -2.56 -0.91; Nb -2.57 1.14 -0.18; Nb -1.93 -1.42 -1.63; Ni -1.44 -2.34 0.96; Ni 0.64 0.26 2.85; Nb 1.72 2.00 -1.43; Nb 0.69 -0.84 -2.94; Nb 1.42 2.40 1.68"}, "host_atoms_displaced_over_1_Å_at_the_start": {"Ni": 2}, "rise_in_the_cell's_pressure_on_insertion_GPa": 2.54, "estimated_change_at_a_relaxed_volume_eV": {"solution_energy": -0.13, "barrier": -0.09}, "at_the_top": {"neighbours": {"Nb": {"count": 6, "shortest_Å": 2.59, "mean_Å": 2.78}, "Ni": {"count": 3, "shortest_Å": 2.32, "mean_Å": 2.51}}, "charge_e": 1.47, "volume_Å³": 5.4, "moment_μB": 0.0, "atoms_near": "Ni -0.61 2.13 -0.67; Ni 0.22 1.36 1.92; Nb 1.08 -1.48 -1.84; Nb -1.90 -1.79 0.17; Nb 2.36 -0.50 1.24; Nb -2.27 1.06 1.31; Ni 0.69 -2.69 0.56; Nb 1.93 2.13 0.15; Nb -2.55 0.54 -1.55; Ni -0.70 0.51 -3.21; Ni 0.98 -1.81 2.78; Ni 3.04 0.19 -1.75; Nb 1.35 1.76 -2.74; Ni -1.10 -0.12 3.38"}, "moving_most_across_the_top": "the guest", "at_the_end": {"neighbours": {"Nb": {"count": 7, "shortest_Å": 2.57, "mean_Å": 2.84}, "Ni": {"count": 4, "shortest_Å": 2.25, "mean_Å": 2.66}}, "charge_e": 1.49, "volume_Å³": 5.2, "moment_μB": 0.0}, "jump_Å": 2.06, "neighbours_left_behind": 6, "other_atoms_that_moved_over_1_Å": ["Ni 1.7", "Ni 1.2", "Ni 1.1"], "band": [[0.0, 0.0], [0.0, 0.02], [0.2, 0.27], [0.3, 0.72], [0.4, 1.04], [0.6, 1.44], [1.0, 2.04], [1.5, 2.22], [1.9, 2.16], [2.0, 2.16], [2.1, 2.14]], "other_bands'_tops_eV": ["2.24", "1.29 (to no well)", "2.45 (unfinished)", "2.47 (unfinished)", "2.47 (unfinished)"], "moved_with_spin": false, "rise_in_the_cell's_pressure_from_start_to_top_GPa": 0.73}}], "run_times": ["a search for paths on the learned potential PET-MAD-S 1.6 (101 atoms): 2,916 s on 16 vCPUs (Intel Xeon).", "r²SCAN relaxations and elastic bands in our DFT code, for a guest in a void, 13 runs (101 atoms): 36 to 146 s each on one H100.", "searches for saddles and their ends with a learned potential, and not DFT, 6 runs (101 atoms): 60 to 158 s each on one shared H100.", "a search for paths on the learned potential PET-MAD-S 1.6 (101 atoms): 1,838 s on 4 vCPUs (Intel Xeon).", "searches for lower electronic states, and single points in r²SCAN, PBEsol and RPBE, in our DFT code, 6 runs (101 atoms): 111 to 122 s each on one H100.", "r²SCAN relaxation of an element's crystal in our DFT code (2 atoms): 7 s on 8 vCPUs (AMD EPYC).", "PBEsol relaxation of an element's crystal in our DFT code (2 atoms): 6 s on 8 vCPUs (AMD EPYC).", "RPBE relaxation of an element's crystal in our DFT code (2 atoms): 7 s on 8 vCPUs (AMD EPYC).", "searches for lower electronic states, and single points in r²SCAN, PBEsol and RPBE, in our DFT code, 3 runs (100 atoms): 40 to 52 s each on one H200."]}